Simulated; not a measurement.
{"formula": "Sc12In3Ga", "space_group": "P4/mmm", "property": "plasma frequency and Fermi velocity", "method": {"name": "r²SCAN", "program": "The DFT code and BoltzTraP2 26.3.1", "known_error": "In our tests on 28 metals, its plasma frequencies missed the measured ones by 13% in the median and were mostly too high, most of all in the magnets Fe and FeSn, at 1.7 and 2.6 times the measured."}, "notes": ["BoltzTraP2 interpolated the bands from 960 irreducible k-points. The sums over the Fermi surface are at 300 K, without spin–orbit coupling. The plasma frequency is Drude's, unscreened. All electrons are taken to have one mean free path λ, which isn't calculated. Correlations that make electrons heavier are left out.", "These are the figures of the magnetic order that is given, and can change much with that order.", "The remaining notes are on the crystal's structure and ground state.", "r²SCAN can give a metal moments that are too large, or that the real one lacks, and can choose the wrong order."], "values": {"plasma_frequency_eV": 2.54, "rms_fermi_velocity_1e5_m_per_s": 3.05, "resistivity_times_mean_free_path_1e-16_ohm_m2": 25.4, "lowest_plasma_frequency_eV": 2.41, "highest_plasma_frequency_eV": 2.6, "resistivity_times_mean_free_path_along_best_axis_1e-16_ohm_m2": 23.9, "resistivity_times_mean_free_path_along_worst_axis_1e-16_ohm_m2": 29.1, "spin_polarisation_of_current_percent": 35}, "structure": {"cell": {"a": 4.493, "c": 17.961}, "sites": [["Sc", "1a", 0, 0, 0], ["Sc", "1b", 0, 0, 0.5], ["Sc", "2g", 0, 0, 0.2532], ["Sc", "4i", 0, 0.5, 0.1267], ["Sc", "4i", 0, 0.5, 0.3804], ["In", "1c", 0.5, 0.5, 0], ["In", "2h", 0.5, 0.5, 0.253], ["Ga", "1d", 0.5, 0.5, 0.5]], "relaxed_in": "r²SCAN", "starting_structure": "a calculated one from the Alexandria database"}, "ground_state": {"method": "r²SCAN", "program": "dft", "energy_above_hull_meV_per_atom": 29, "magnetic_order": "ferromagnetic"}, "notes_on_the_results": {"notes": ["The plasma frequency is 2.60 eV in the ab plane and 2.41 along c, with a root mean square of 2.54.", "The resistivity times λ is 23.9 × 10⁻¹⁶ Ω m² in the ab plane and 29.1 along c, with a harmonic mean of 25.4.", "The mean plasma frequency is 2.08 eV for the majority spin and 1.44 eV for the minority spin, which add in squares. In these sums the two spins have 0.51 and 0.09 states per eV and atom, with root-mean-square velocities of 2.71 and 4.61 × 10⁵ m/s. With one relaxation time, the current's spin polarisation is 35%, in favour of the majority spin."]}, "run_times": {"this_property": ["r²SCAN single point with band energies, 10 runs (16 atoms, 676 k-points, spin-polarised): from 50 s (bands at 40 k-points) to 1.8 min (bands at 480 k-points) on 16 vCPUs (AMD EPYC), summing to 15 min.", "BoltzTraP2, band interpolation and Boltzmann transport, 5 runs (16 atoms, 30 bands): from 5 s (77 irreducible k-points) to 18 s (960 irreducible k-points) on 4 vCPUs (AMD EPYC), summing to 44 s.", "Together these used 4.1 vCPU-hours."]}}